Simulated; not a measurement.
{"formula": "SrCaPdPt", "space_group": "Amm2", "property": "relaxed structure and formation energy", "method": {"name": "r²SCAN", "program": "our DFT code", "known_error": "On alloys and other crystals with few anions or none in our tests, it missed measured formation enthalpies by 0.05 eV per atom and volumes by 1.5% on average. Its competing phases and elements may have used any of our builds. Put on one zero, their energies agreed within 0.13 meV per atom in nine of ten, but about one magnetic run in fifty ended in another state."}, "notes": ["A learned potential took the relaxation's first steps, and DFT finished it. No distortion of lower symmetry was looked for, except any that an order of spins or orbitals brings, so the crystal may be unstable against one.", "The hull is built from a list of measured and predicted phases of these elements, in the same method. Most of those were relaxed by a learned potential and then loosely by DFT, which in a few left the potential's cell as it was.", "In our tests the cohesive energies of 22 transition metals missed by 0.4 eV per atom on average, and a compound carries its elements' errors in proportion.", "The formation energy is relative to fcc Sr (ferromagnetic in r²SCAN, unlike the real metal; the moments lower that metal by about 8 meV per Sr atom), fcc Ca, fcc Pd (ferromagnetic in r²SCAN, unlike the real metal; the moments lower that metal by about 10 meV per Pd atom) and fcc Pt.", "Our list of phases has no other structure of this formula, so none was compared."], "caution": "Some of these results are doubtful; see the notes after them.", "values": {"formation_energy_eV_per_atom": -0.767, "energy_above_hull_meV_per_atom": 43, "cohesive_energy_eV_per_atom": 4.18, "band_gap_eV": 0.0, "states_at_fermi_level_per_eV_per_atom": 0.19, "unenhanced_sommerfeld_coefficient_mJ_per_K2_per_mol_of_atoms": 0.46, "density_g_per_cm3": 7.18, "volume_Å3_per_atom": 24.82, "magnetic_order": "none", "formation_energy_with_spin_orbit_eV_per_atom": -0.732, "band_gap_with_spin_orbit_eV": 0.0, "states_at_fermi_level_with_spin_orbit_per_eV_per_atom": null, "dimensions_of_bonding": 3, "is_polar": true, "nearest_neighbours_Å": {"Pd–Pt": 2.75, "Ca–Pd": 3.05, "Sr–Pt": 3.08}, "neighbours": {"Sr": "3 Pt (1 at 3.08 and 2 at 3.16 Å), 4 Pd at 3.11 Å and 6 Ca (2 at 3.79 and 4 at 3.87 Å)", "Ca": "3 Pd (2 at 3.05 and 1 at 3.23 Å), 4 Pt at 3.08 Å and 6 Sr (2 at 3.79 and 4 at 3.87 Å)", "Pd": "2 Pt at 2.75 Å (107° apart), 3 Ca (2 at 3.05 and 1 at 3.23 Å) and 4 Sr at 3.11 Å", "Pt": "2 Pd at 2.75 Å (107° apart), 4 Ca at 3.08 Å and 3 Sr (1 at 3.08 and 2 at 3.16 Å)"}, "lowest_mixture_of_other_formulas": [{"formula": "Sr2Ca3Pt4", "space_group": "P2_1/c", "share_of_atoms": 0.562, "formation_energy_eV_per_atom": -0.931, "structure_is_from": "Alexandria"}, {"formula": "Sr2Pd3", "space_group": "Cmce", "share_of_atoms": 0.25, "formation_energy_eV_per_atom": -0.644, "structure_is_from": "OQMD"}, {"formula": "Sr2Ca3Pd4", "space_group": "P2_1/c", "share_of_atoms": 0.113, "formation_energy_eV_per_atom": -0.632, "structure_is_from": "Alexandria"}, {"formula": "CaPd2", "space_group": "Fd-3m", "share_of_atoms": 0.075, "formation_energy_eV_per_atom": -0.716, "structure_is_from": "the Materials Project"}], "energy_above_that_mixture_meV_per_atom": 43}, "structure": {"cell": {"a": 4.431, "b": 4.071, "c": 11.007}, "sites": [["Sr", "2a", 0, 0, 0], ["Ca", "2b", 0.5, 0, 0.2793], ["Pd", "2b", 0.5, 0, 0.5724], ["Pt", "2a", 0, 0, 0.72]], "relaxed_in": "r²SCAN", "before_relaxation": {"source": "a calculated one from the Alexandria database", "space_group": "Amm2", "cell": {"a": 4.475, "b": 4.079, "c": 11.081}, "sites": [["Sr", "2a", 0, 0, 0], ["Ca", "2b", 0.5, 0, 0.2792], ["Pd", "2b", 0.5, 0, 0.5709], ["Pt", "2a", 0, 0, 0.7209]]}}, "notes_on_the_results": {"notes": ["The values with spin–orbit coupling rest on a further run, with no atom moved. All the others leave it out. In our tests on six compounds, our DFT code and VASP differed by 0.01 eV per atom on average in the coupling's effect on the formation energy. The states vary steeply with energy near the Fermi level, so their average can be far from the density at that level itself.", "The states at the Fermi level are averaged over about 0.1 eV. Its bands overlap so little that this average may be what gives it most of them, so they and the Sommerfeld coefficient are only rough.", "No lower state came from starting with parallel spins.", "It has no gap, as the valence and conduction bands overlap, by at least 0.10 eV.", "With spin–orbit coupling it has no gap, as the valence and conduction bands overlap by at least 0.16 eV. Without it there is none, as they overlap by at least 0.10 eV. The two overlaps come from different k-points, so a change in them needn't all be the coupling's.", "Its bands, in r²SCAN, touch or overlap only slightly, and that functional can close a real gap."]}, "run_times": {"relaxation_and_ground_state": ["The learned potential PET-MAD, first guess at the structure, which DFT may not use (4 atoms): 15 s on 4 vCPUs (AMD EPYC).", "Our DFT code, r²SCAN single point, 4 runs (4 atoms): from 9 s (320 k-points, light settings) to 17 s (320 k-points, spin-polarised, light settings) on 4 vCPUs, summing to 52 s.", "Our DFT code, r²SCAN relaxation (4 atoms, 420 k-points, 6 steps): 29 s on 4 vCPUs (Intel Xeon).", "Our DFT code, r²SCAN relaxation (4 atoms, 2,112 k-points, 4 steps): 24 s on 16 vCPUs (AMD EPYC).", "Our DFT code, r²SCAN single point with band energies, 3 runs (4 atoms, 480 k-points): from 18 s (bands at 60 k-points) to 28 s (bands at 93 k-points) on 4 vCPUs (Intel Xeon), summing to 73 s.", "Our DFT code, r²SCAN single point with band energies (4 atoms, 480 k-points, bands at 1,216 k-points): 14 s on 16 vCPUs (AMD EPYC).", "Our DFT code, r²SCAN single point with density of states (4 atoms, 1,755 k-points): 17 s on 16 vCPUs (AMD EPYC).", "Our DFT code, r²SCAN+SOC single point with density of states (4 atoms, 1,755 k-points): 39 s on 16 vCPUs (AMD EPYC).", "Our DFT code, r²SCAN+SOC single point with band energies (4 atoms, 1,755 k-points, bands at 14 k-points): 32 s on 16 vCPUs (AMD EPYC).", "Together these used 45 vCPU-minutes."]}}